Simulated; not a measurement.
{"formula": "NaC2O2", "space_group": "P2_1/c", "property": "lattice thermal conductivity", "of": {"temperature_K": 300}, "method": {"name": "the phonons' Boltzmann equation with three-phonon, four-phonon and isotope scattering, and wave-like tunnelling between branches, on forces from r²SCAN", "program": "The DFT code, and phono3py 4.13, with our own scripts for the force constants, the four-phonon rates and the isotopes' scattering", "known_error": "In our test of r²SCAN near 300 K on 7 crystals with such strongly damped phonons, it was typically a factor of 1.4 from the measured value, and mostly too low. Our first tests had four-phonon rates from the quartic constants alone. With this record's method, on r²SCAN's or r²SCAN+rVV10's forces from the DFT code, 68 crystals' conductivities near 300 K lay a median of 12% above their measured values, and missed them by a factor of 1.3 on average. Most of those have no molecular ion."}, "notes": ["The crystal is taken as perfectly ordered, and any mixing of its elements on one kind of site, as in a solid solution, would usually lower the conductivity, and greatly if their masses differ widely.", "The conductivity is a mean over directions, for the perfect lattice as it is at 0 K, whether or not that survives to this temperature.", "The force constants were fitted to the forces in 70 randomly displaced supercells, with Born charges found by perturbation theory with r²SCAN.", "The strongest bonds set the cubic forces' share, which says little of a loosely held atom.", "The carriers' medians are weighted by the heat that each mode carries, and that of the free path needn't be the product of the other two. These medians follow whichever modes still carry the heat, so more scattering can raise them.", "Branches are counted from the lowest at each wavevector.", "The phonons' mesh has 455 wavevectors, and a listed mode's share of the heat is that of all its equivalent wavevectors together. The modes nearest Γ also stand for the longer waves that the mesh misses, so their shares, and those of the lowest frequencies, depend on the mesh.", "Tunnelling between branches is in the conductivity, and is left out of the shares of the heat and of the medians.", "An element's sites are numbered in the order in which the structure lists them.", "Wavevectors q are in the reciprocal axes of the conventional cell.", "The remaining notes are on the crystal's structure and ground state.", "The gap in r²SCAN is typically 20 to 30% too narrow, by our tests."], "caution": "Some of these results are doubtful; see the notes after them.", "values": {"conductivity_W_per_m_K": 1.5, "conductivity_by_axis_W_per_m_K": {"a": 1.6, "b": 1.5, "c": 1.3}, "principal_conductivities_W_per_m_K": [1.2, 1.5, 1.7], "isotopically_pure_conductivity_W_per_m_K": 1.5, "conductivity_in_100_nm_grains_W_per_m_K": 1.3, "conductivity_by_axis_within_one_100_nm_grain_W_per_m_K": {"a": 1.5, "b": 1.4, "c": 1.2}, "frequency_below_which_heat_is_carried_in_100_nm_grains_cm-1": {"50%": 63, "90%": 158}, "percent_of_heat_by_the_lowest_three_branches_in_100_nm_grains": 63, "lattice_thermal_diffusivity_mm2_per_s": 0.7, "isochoric_heat_capacity_MJ_per_m3_K": 2.11, "heat_carriers": {"median_free_path_nm": 7.2, "median_speed_km_per_s": 2.5, "median_lifetime_ps": 2.8, "percent_of_heat_capacity_that_carries_half_the_heat": 1.4}, "frequency_below_which_heat_is_carried_cm-1": {"50%": 57, "90%": 146}, "percent_of_heat_by_frequency_cm-1": {"0 to 25": 9, "25 to 50": 33, "50 to 75": 23, "75 to 100": 12, "100 to 125": 7, "125 to 150": 7, "150 to 175": 2, "175 to 200": 2, "200 to 225": 1, "over 225": 4}, "percent_of_heat_by_branch": {"1": 23, "2": 25, "3": 18, "4": 5, "5": 4, "6": 2, "7 to 60": 22}, "modes_that_carry_the_most_heat": [{"branch": 3, "at": "q = (1/13, 0, 0)", "equivalent_wavevectors": 2, "frequency_cm-1": 35, "speed_km_per_s": 4.7, "lifetime_ps": 13, "percent_of_heat": 3.7}, {"branch": 2, "at": "q = (0, 1/7, 1/5)", "equivalent_wavevectors": 4, "frequency_cm-1": 31, "speed_km_per_s": 3.1, "lifetime_ps": 11, "percent_of_heat": 2.1}, {"branch": 1, "at": "q = (0, 1/7, 1/5)", "equivalent_wavevectors": 4, "frequency_cm-1": 27, "speed_km_per_s": 2.7, "lifetime_ps": 12, "percent_of_heat": 1.8}, {"branch": 3, "at": "q = (0, 0, 1/5)", "equivalent_wavevectors": 2, "frequency_cm-1": 34, "speed_km_per_s": 5.2, "lifetime_ps": 6.1, "percent_of_heat": 1.8}, {"branch": 3, "at": "q = (1/13, 1/7, 0)", "equivalent_wavevectors": 4, "frequency_cm-1": 52, "speed_km_per_s": 4.6, "lifetime_ps": 3.6, "percent_of_heat": 1.6}, {"branch": 2, "at": "q = (0, 1/7, 0)", "equivalent_wavevectors": 2, "frequency_cm-1": 22, "speed_km_per_s": 3.1, "lifetime_ps": 13, "percent_of_heat": 1.6}, {"branch": 3, "at": "q = (0, 1/7, 0)", "equivalent_wavevectors": 2, "frequency_cm-1": 39, "speed_km_per_s": 5.2, "lifetime_ps": 4.7, "percent_of_heat": 1.5}, {"branch": 3, "at": "q = (0, 1/7, 1/5)", "equivalent_wavevectors": 4, "frequency_cm-1": 49, "speed_km_per_s": 4.9, "lifetime_ps": 2.9, "percent_of_heat": 1.4}], "heat_capacity_weighted_anharmonic_linewidth_percent_of_frequency": 4.4, "cubic_forces_at_classical_thermal_displacements_percent_of_harmonic": 13, "four_phonon_percent_of_heat_carrying_phonons_scattering": 15, "tunnelling_percent_of_conductivity": 21}, "structure": {"cell": {"a": 3.476, "b": 6.79, "c": 10.266, "beta": 91.38}, "sites": [["Na", "4e", 0.2098, 0.0614, 0.3492], ["C", "4e", 0.3884, 0.6418, 0.4999], ["C", "4e", 0.4009, 0.0193, 0.9047], ["O", "4e", 0.2595, 0.6865, 0.0048], ["O", "4e", 0.2846, 0.0507, 0.79]], "relaxed_in": "r²SCAN", "starting_structure": "a calculated one from the Materials Project"}, "ground_state": {"method": "r²SCAN", "program": "dft", "energy_above_hull_meV_per_atom": 265, "magnetic_order": "none"}, "notes_on_the_results": {"notes": ["The isotopes' scattering is by Tamura's formula, with each atom's density of modes from our own sum over 16,666 wavevectors, in place of phono3py's widths.", "The four-phonon rates are our own sum of the golden rule. Beside the quartic constants, their amplitude has the cubic ones in second order, which cancel much of the quartic term where stiff bonds swing.", "Resonances, which the three-phonon rates already count, are subtracted from the four-phonon ones, and a rate that then falls below zero is set to zero.", "The direction of the lowest principal value lies 27° from c.", "The conductivity would be 16% higher without four-phonon scattering, and 1% lower in the relaxation-time approximation.", "Our own correction for the longest sound waves, which phono3py's mesh samples poorly, gives 10% of the conductivity.", "The grains' walls are taken to scatter every phonon. The conductivity in grains includes 0.31 W/(m K) of tunnelling, which was calculated again with the walls' scattering added to the modes' widths. The values by axis within one grain include tunnelling.", "Tunnelling isn't calculated again for the mean values without four-phonon scattering and with one isotope of each element, but is held at 0.31 W/(m K).", "By the fitted force constants, the lowest optical mode at Γ is 77 cm⁻¹, with 66% of its kinetic energy on O (38% on O2 and 28% on O1), 24% on Na and 10% on C; and the lowest mode of the waves that double the cell, at q = (0, 0, 1/2), is 42 cm⁻¹, with 43% of its kinetic energy on O (24% on O2 and 19% on O1), 29% on C (15% on C2 and 14% on C1) and 28% on Na. A mode can be low because its atoms are heavy, so these shares needn't show which atom is held most loosely.", "At 300 K its phonons are strongly damped. Heat then also shifts their frequencies, which is left out, and can change the value by a third or more.", "A separate calculation of its harmonic spectrum, by frozen waves, found no imaginary mode at its own wavevectors."]}, "run_times": {"this_property": ["Drawing of randomly displaced supercells: 2 s on 4 vCPUs (Intel Xeon).", "r²SCAN single point, 70 runs: from 3 s (80 atoms, 4 k-points) to 22 s (80 atoms, 8 k-points) on 16 vCPUs, summing to 11 min.", "r²SCAN single point, 4 runs (60 atoms, 4 k-points): 16 to 18 s each on 4 vCPUs (Intel Xeon), summing to 66 s.", "r²SCAN DFPT permittivity and Born charges with their ground state (20 atoms, 60 k-points, further k-points of its own for the field's response): 14 s on 16 vCPUs (Intel Xeon).", "phono3py and our own script, phonon Boltzmann transport with three-phonon scattering and randomly sampled four-phonon processes, after a fit of force constants to given forces (20 atoms, 455 three-phonon q-points): 20 min on 16 vCPUs (AMD EPYC).", "Together these used 8.4 vCPU-hours."]}}